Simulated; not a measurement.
{"property": "XPS core-level shifts at a defect", "host": "wurtzite AlN", "formula": "AlN", "space_group": "P6_3mc", "defect": "Au on a site of Al", "symbol": "Au_Al(-2)", "charge": -2, "series": ["Core-level shifts of the host's atoms around a guest on a site of Al in wurtzite AlN"], "method": "Every value is calculated by DFT, and not measured, in the plane-wave PAW program VASP 6.6.1. The cell has 160 sites, on a lattice from r²SCAN in our DFT code, with one mean-value k-point, a cutoff of 410 eV and the PAW files Al_GW, Au and N. The start is the lowest state of this charge in an earlier search of many sites, shapes and spins, in r²SCAN and HSE06. Its relaxation is in the meta-GGA r²SCAN, as a closed shell. That state's bonds, charges and core levels are used to choose at most three atoms, within 5.5 Å of the defect. On that structure, r²SCAN, the screened hybrid HSE06 and the GGA PBEsol give each one's binding energy as the difference of two total energies (ΔSCF), without and with a whole core hole. Its electron leaves the cell, the valence electrons relax, and the atoms and the other core electrons are held. The hole has no spin, and there is no spin–orbit coupling. Such an energy holds a constant of the PAW file, so only its shift is given, from a reference in the same supercell. Our own code aligns each cell with the perfect one by its far atoms' core levels, and takes out the potential of a charged defect's images, as Kumagai and Oba's point charges (Phys. Rev. B 89, 195205) in the crystal's calculated static permittivity. Bader charges are from critic2, with the smooth valence density summed in the whole density's basins, so they can differ from all-electron ones. The warm-ups start from neutral atoms' density, which in a charged cell draws a harmless warning from VASP's mixer (BRMIX).", "definitions": "A positive shift is to a higher binding energy. It's that between two peaks of one sample, with one Fermi level, in the limit of few defects. A defect that moves the Fermi level also moves all the peaks together, which isn't counted. A charged defect's own potential is counted, with no screening by free carriers or by a nearby defect of the other sign. The initial-state part is from the Kohn–Sham core level in the ground state, and the screening part is the rest, which is negative where the electrons screen the hole better than at the reference. The final state is the one that an SCF with a closed shell reached, and there are no satellites, widths or intensities. Few atoms lie beside a dilute defect, so a shift doesn't show that its peak could be seen. A small v is a vacancy.", "lab_check": "This method missed its lab check, whose mark was a mean miss of 25%. On 36 shifts of a host's atom with one or two known bonds changed, r²SCAN's mean miss was 0.63 eV, or 56% of the measured shifts' mean size (59% in HSE06 and 52% in PBEsol). Of the 34 that were measured at 0.3 eV or more, it gave 33 the right sign and 1 almost no shift, but it gave the smaller shift of Si–H in silicon the wrong sign. All are lines of O, C, Si, Ge or As, so no metal's line was checked, and none was measured at a lone defect in a bulk crystal. They are of the same bond at a surface, at an interface or in a film, where its strain, screening and charge differ. Our shift was too large in 13 of the 14 where our defect was charged (mostly O–H), and too small in 15 of the 22 where it was neutral. On 6 shifts between two forms of a guest, mostly in heavily doped or implanted samples, r²SCAN's mean miss was 2.55 eV (89%), with every sign right. Most of that miss is from two shifts in SiO₂ between forms of opposite charge, which it made about 2.5 times too large.", "known_error": "In our tests in r²SCAN, a cell about twice as large moved 35 shifts at 16 charged defects by a mean 0.02 eV (1.5% of their mean size) and at most 0.08, and 12 shifts at 6 neutral ones by a mean 0.04 eV (6%) and at most 0.15, at a deep defect in silicon. A cutoff of 600 eV with harder PAW files for the light elements moved 20 shifts by a mean 0.01 eV (0.7%). Like atoms' core levels in the perfect cells differ by up to 0.04 eV, and mostly by under 0.01, so a shift of under 0.1 eV means little. Searching 47 defects again, with three times the random moves, found a state that was over 0.1 eV lower at 5 of their 154 stable charges (3%), all in oxides.", "notes": ["Au's own line isn't given, as this defect is the reference for Au's other forms in this crystal.", "In our tests on a few gas molecules, the frozen core of this PAW file for Al put two Al 2p shifts a mean 0.15 eV (12%) off all-electron ΔSCF's in PySCF."], "lines": [{"line": "N 1s", "atom": "N2", "which": "the N whose bonds the defect changes most, or one of several such, which is on or near a site of its own, 2.2 Å from the nearest part of the defect", "neighbours_in_r²SCAN": "3 Al at 1.82 Å and 1 Au at 2.21 Å", "Bader_charge_in_r²SCAN_e": -2.16, "against": "the line of N in the perfect crystal", "shift_eV": {"r²SCAN": -1.57, "HSE06": -1.56, "PBEsol": -1.46}, "agreement_between_methods": "The three methods agree on the sign. They span 0.11 eV, or 7% of their mean size.", "parts_in_r²SCAN_eV": {"initial_state": -1.22, "screening": -0.35}, "alignment_and_images_included_in_r²SCAN_eV": -0.73, "reference_sites_in_r²SCAN": [{"neighbours": "4 Al at 1.89 to 1.90 Å", "Bader_charge_e": -2.4}]}, {"line": "N 1s", "atom": "N5", "which": "of the N at and around the defect, the one with the largest initial-state shift, which is on or near a site of its own, 2.3 Å from the nearest part of the defect", "neighbours_in_r²SCAN": "3 Al at 1.81 Å and 1 Au at 2.29 Å", "Bader_charge_in_r²SCAN_e": -2.18, "against": "the line of N in the perfect crystal", "shift_eV": {"r²SCAN": -2.04, "HSE06": -2.03, "PBEsol": -1.91}, "agreement_between_methods": "The three methods agree on the sign. They span 0.13 eV, or 7% of their mean size.", "parts_in_r²SCAN_eV": {"initial_state": -1.71, "screening": -0.33}, "alignment_and_images_included_in_r²SCAN_eV": -0.73, "reference_sites_in_r²SCAN": [{"neighbours": "4 Al at 1.89 to 1.90 Å", "Bader_charge_e": -2.4}]}, {"line": "Al 2p", "atom": "Al12", "which": "of the Al at and around the defect, the one with the largest initial-state shift, which is on or near a site of its own, 3.1 Å from the nearest part of the defect", "neighbours_in_r²SCAN": "4 N at 1.81 to 1.91 Å", "Bader_charge_in_r²SCAN_e": 2.4, "against": "the line of Al in the perfect crystal", "shift_eV": {"r²SCAN": -1.18, "HSE06": -1.18, "PBEsol": -1.15}, "agreement_between_methods": "The three methods agree on the sign. They span 0.03 eV, or 3% of their mean size.", "parts_in_r²SCAN_eV": {"initial_state": -1.15, "screening": -0.03}, "alignment_and_images_included_in_r²SCAN_eV": -0.7, "reference_sites_in_r²SCAN": [{"neighbours": "4 N at 1.89 to 1.90 Å", "Bader_charge_e": 2.4}]}], "structure_in_r²SCAN": {"shape": "One Au lies on a 4-fold site of Al, with 4 N at 2.21 to 2.29 Å.", "largest_force_eV_per_Å": 0.03, "nearest_and_most_shifted_atoms": {"columns": "atom, x, y and z (Å from the defect's middle), Bader charge (e), and initial-state shift (eV; Al 2p and N 1s) from its own site in the perfect crystal, or for one of the defect's own atoms from its reference", "rows": ["Au1 0.000 0.000 0.000 +0.02 –", "N2 -0.008 -0.032 2.214 -2.16 -1.22", "N3 -0.008 2.069 -0.917 -2.17 -1.66", "N4 1.793 -1.076 -0.913 -2.18 -1.71", "N5 -1.803 -1.072 -0.910 -2.18 -1.71", "Al6 -0.007 1.786 2.335 +2.40 -0.97", "Al7 1.565 -0.940 2.335 +2.40 -0.98", "Al8 -1.580 -0.940 2.335 +2.40 -0.98", "Al9 1.540 2.663 -0.198 +2.40 -1.14", "Al10 -1.554 2.665 -0.196 +2.40 -1.14", "Al11 3.089 -0.037 -0.200 +2.40 -1.15", "Al12 -3.102 -0.035 -0.200 +2.40 -1.15", "Al13 1.551 -2.719 -0.203 +2.40 -1.14", "Al14 -1.563 -2.716 -0.203 +2.40 -1.14", "Al15 -0.006 1.776 -2.707 +2.40 -1.11", "Al16 1.554 -0.933 -2.704 +2.40 -1.13"]}, "primitive_cell_Å": ["3.1071 0.0000 0.0000", "-1.5536 2.6908 0.0000", "0.0000 0.0000 4.9789"], "supercell_matrix": [[-4, 0, 0], [1, -2, 2], [2, 5, 0]], "nearest_image_Å": 12.4}, "run_times": ["r²SCAN relaxation in VASP, with core levels and a triplet's single point (160 atoms): 791 s on 16 vCPUs (AMD EPYC).", "r²SCAN relaxation of the perfect cell in VASP, with core levels (160 atoms): 205 s on 16 vCPUs (AMD EPYC).", "r²SCAN single point in VASP, and its Bader charges in critic2, 2 runs (160 atoms): 162 to 245 s each on 16 vCPUs (AMD EPYC).", "r²SCAN single points without a core hole and with each, in VASP, from a semilocal warm-up, 3 runs (160 atoms): 252 to 875 s each on 16 vCPUs (AMD EPYC).", "HSE06 single point without a core hole, in VASP, from a semilocal warm-up, 2 runs (160 atoms): 620 to 627 s each on 16 vCPUs (Intel Xeon).", "HSE06 single point with a core hole, in VASP, from a semilocal warm-up, 5 runs (160 atoms): 383 to 531 s each on 16 vCPUs (AMD EPYC, Intel Xeon).", "PBEsol single points without a core hole and with each, in VASP, from a semilocal warm-up, 3 runs (160 atoms): 89 to 326 s each on 16 vCPUs (AMD EPYC, Intel Xeon).", "PBEsol single point without a core hole, in VASP, from a semilocal warm-up (160 atoms): 59 s on 16 vCPUs (Intel Xeon)."]}